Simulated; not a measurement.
{"formula": "Fe5Ni", "space_group": "P4/mmm", "property": "magnetic moments under pressure", "method": {"name": "r²SCAN, from cells of slightly less and more volume with the shape and atoms relaxed, at 0 K", "program": "dft", "known_error": "In our tests of r²SCAN on three strongly magnetic metals, the net moment's fall with pressure was within 12% of the measured one in two of them, but three times too small in YFe₂, and in 29 crystals whose d ln m/d ln V was 1 or more, another meta-GGA found no magnetic order in half, and typically differed by a factor of two in the rest."}, "notes": ["The remaining notes are on the crystal's structure and ground state.", "r²SCAN puts the magnetic metals Cr, Fe and Co too low in energy beside many of their compounds, so one that has been made can seem unstable, most of all where that element is among its competing phases.", "r²SCAN can give a metal moments that are too large, or that the real one lacks, and can choose the wrong order."], "caution": "Some of these results are doubtful; see the notes after them.", "values": {"log_moment_slope_with_log_volume": 0.42, "hydrostatic_bulk_modulus_GPa": 183}, "structure": {"cell": {"a": 2.475, "c": 11.51}, "sites": [["Fe", "1a", 0, 0, 0], ["Fe", "2g", 0, 0, 0.345], ["Fe", "2h", 0.5, 0.5, 0.1733], ["Ni", "1d", 0.5, 0.5, 0.5]], "relaxed_in": "r²SCAN", "starting_structure": "a calculated one from the Alexandria database"}, "ground_state": {"method": "r²SCAN", "program": "dft", "energy_above_hull_meV_per_atom": 63, "magnetic_order": "ferromagnetic"}, "notes_on_the_results": {"notes": ["With 2% less and more volume (steps of 0.02 in ln V), and the shape and atoms relaxed, in the same magnetic order, the pressure changes by +3.81 and −3.52 GPa, which is a bulk modulus of 183 GPa. Each 1% of volume changes a by 0.35% and c by 0.31%.", "The integral of the spin density's size, which is 2.68 μB per atom, changes by −0.88% when squeezed and by +0.82% when stretched, so d ln m/d ln V is 0.42. The net moment changes by −0.087 and +0.075 μB per formula unit.", "In this method a strain lowers the structure's energy, so it is mechanically unstable, and these results are for it with its symmetry kept.", "The remaining notes are on the crystal's structure and ground state.", "Another structure of this formula, one from Alexandria in space group Cmmm, lies 55 meV per atom below the crystal."]}, "run_times": {"this_property": ["r²SCAN relaxation in a fixed cell, 7 runs (6 atoms, 1,176 k-points, spin-polarised): from 11 s (1 step) to 14 s (3 steps) on 16 vCPUs (AMD EPYC), summing to 87 s."]}}